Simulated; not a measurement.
{"material": "amorphous Hf₀.₈Al₀.₂O₁.₆₃N₀.₁₈ on 4H-SiC", "family": "amorphous insulators on GaN and silicon carbide", "design": {"channel": "4H-SiC", "host": "Hf", "guest": "Al", "share": 0.2, "nitrogen": 0.1}, "what": "one cell of amorphous Hf₀.₈Al₀.₂O₁.₆₃N₀.₁₈", "formula": "Al7Hf30N7O60", "method": "Quenched from the melt with the learned potential PET-MAD, which also gave the vibrations, and relaxed with its cell in r²SCAN (our DFT code). The gap with vibrations is from one snapshot, so its difference from the gap at rest is noisy. A gap is at Γ. It passes over one filled level for every 20 anions, and up to as many empty ones that are spread over fewer than ten atoms. The optical permittivity is from r²SCAN in VASP.", "check_against_measurements": {"summary": "Barriers for holes were compared with 18 photoemission values from three groups, mostly of simple oxides on GaN. A change of insulator within one group's values was 0.63 eV off, against 1.03 eV for predicting no change, but among the metal oxides alone it was hardly better than predicting no change. Barriers for electrons failed the same check (1.6 eV off, no better than no change), and oxynitrides, the interface's own dipole and the other properties are unchecked.", "properties": {"barrier for holes": {"bar": "missed, with an error in a change of 0.63 eV, where 0.5 was allowed and predicting no change gives 1.03", "least_change_taken_as_resolved": "0.65 eV"}}, "failed": {"barrier for electrons": "an error in a change of 1.63 eV, against a bar of 0.50 and 1.60 for predicting no change"}}, "known_limit": "Against 12 measured cases on GaN and SiC, ten of this method's conduction edges were within about 0.8 eV, as often high as low. MgO's was about 3 eV too low, and that of an oxide of Al and Ti 1.5 eV too high. So a change in the barrier for electrons between insulators was no better than predicting none.", "caveats": ["By our own rule, a cell is partly crystallised if its cations' strongest Bragg peak is over half a perfect crystal's. Glassy ones have 0.15 to 0.4 of it, and some lie between.", "The hybrid's gaps of these glasses can miss those of real films by about 2 eV either way. Silica's is 9.9 eV against a measured 8.9 (Afanas'ev and Stesmans, 2000), and MgO's barriers on GaN are 2.3 eV for holes and 0.1 for electrons, against a measured 1.2 and 2.8 (Supardan and colleagues, 2019)."], "quench_ps": 14.1, "partly_crystallised": false, "density_g_cm3": 8.312, "optical_permittivity_zz": 4.351, "gap_ev": {"r2scan": 3.91, "hse06": 4.87, "dielectric_dependent_pbe0": 5.453, "dielectric_dependent_pbe0_with_vibrations": 5.264}, "cations": {"Al": {"anions_around": 4.286, "median_bond_angstrom": 1.796}, "Hf": {"anions_around": 6.633, "median_bond_angstrom": 2.149}}, "largest_force_left_ev_angstrom": 0.046, "structure_from_learned_potential": {"lattice_angstrom": [[10.988, 0.0, 0.0], [0.0, 10.988, 0.0], [0.0, 0.0, 10.988]], "sites_fractional": [["Al", 0.4508, 0.9079, 0.5535], ["O", 0.8826, 0.7062, 0.3559], ["O", 0.5513, 0.9238, 0.6917], ["Hf", 0.7991, 0.2259, 0.7077], ["O", 0.3833, 0.6889, 0.3749], ["N", 0.917, 0.458, 0.0855], ["O", 0.8807, 0.11, 0.5652], ["Hf", 0.5296, 0.3785, 0.2603], ["O", 0.0664, 0.6225, 0.6501], ["O", 0.65, 0.6054, 0.4226], ["O", 0.0135, 0.0044, 0.309], ["O", 0.1145, 0.6147, 0.1909], ["O", 0.8311, 0.8888, 0.4707], ["O", 0.8303, 0.2541, 0.0382], ["Hf", 0.5641, 0.4047, 0.7502], ["Al", 0.3265, 0.9577, 0.1447], ["Hf", 0.6804, 0.8239, 0.0527], ["O", 0.586, 0.447, 0.9421], ["Al", 0.0828, 0.9445, 0.7287], ["Hf", 0.9692, 0.7386, 0.5235], ["O", 0.9529, 0.852, 0.6836], ["Hf", 0.2153, 0.3902, 0.8206], ["Hf", 0.4036, 0.5183, 0.97], ["O", 0.2834, 0.5864, 0.8268], ["N", 0.6843, 0.3294, 0.3645], ["O", 0.9286, 0.3465, 0.6183], ["O", 0.7783, 0.033, 0.7825], ["Hf", 0.3115, 0.1603, 0.6996], ["O", 0.4082, 0.7607, 0.624], ["O", 0.1326, 0.764, 0.4575], ["O", 0.649, 0.0747, 0.3975], ["O", 0.1052, 0.311, 0.1629], ["Hf", 0.83, 0.3282, 0.2298], ["Hf", 0.5653, 0.7471, 0.7766], ["O", 0.4009, 0.3803, 0.8322], ["Hf", 0.9383, 0.6002, 0.2065], ["N", 0.6737, 0.0703, 0.0159], ["O", 0.4325, 0.2286, 0.3729], ["Hf", 0.2103, 0.4662, 0.1865], ["Al", 0.1465, 0.0767, 0.9534], ["O", 0.2598, 0.9912, 0.0114], ["Al", 0.2615, 0.7983, 0.3707], ["Hf", 0.6169, 0.0632, 0.2049], ["Hf", 0.9312, 0.5102, 0.7253], ["Hf", 0.3087, 0.3674, 0.4862], ["O", 0.0248, 0.1216, 0.0604], ["Hf", 0.4258, 0.696, 0.1878], ["N", 0.1969, 0.1947, 0.434], ["O", 0.9199, 0.2078, 0.8434], ["Hf", 0.7083, 0.777, 0.3546], ["Hf", 0.11, 0.1518, 0.2648], ["Hf", 0.8582, 0.0601, 0.3736], ["Hf", 0.651, 0.2707, 0.0109], ["O", 0.1971, 0.3198, 0.6398], ["O", 0.6589, 0.6798, 0.9287], ["O", 0.8109, 0.6803, 0.1033], ["O", 0.2375, 0.4413, 0.0039], ["O", 0.4722, 0.4452, 0.4278], ["O", 0.8892, 0.6408, 0.8534], ["O", 0.5335, 0.2277, 0.1491], ["O", 0.8532, 0.5956, 0.5762], ["O", 0.6024, 0.7247, 0.2058], ["N", 0.1823, 0.2218, 0.8761], ["O", 0.1353, 0.0788, 0.6524], ["O", 0.4168, 0.1018, 0.8243], ["O", 0.6413, 0.2363, 0.8297], ["O", 0.7332, 0.7927, 0.7178], ["Hf", 0.4773, 0.6104, 0.5184], ["O", 0.3398, 0.9242, 0.4296], ["O", 0.833, 0.8744, 0.9541], ["Hf", 0.5834, 0.0442, 0.8401], ["O", 0.2029, 0.8459, 0.7295], ["O", 0.21, 0.4391, 0.3616], ["O", 0.682, 0.4146, 0.1417], ["O", 0.4093, 0.0745, 0.5604], ["O", 0.3153, 0.536, 0.5753], ["O", 0.7821, 0.4299, 0.8122], ["O", 0.5616, 0.8785, 0.9174], ["O", 0.4242, 0.6918, 0.0066], ["O", 0.4445, 0.2931, 0.624], ["O", 0.2774, 0.0721, 0.248], ["O", 0.8868, 0.4706, 0.3372], ["Hf", 0.0521, 0.2133, 0.55], ["Hf", 0.0087, 0.3123, 0.9917], ["O", 0.0337, 0.9885, 0.8726], ["O", 0.6508, 0.1211, 0.6311], ["O", 0.7373, 0.9121, 0.2263], ["N", 0.4064, 0.5032, 0.169], ["Hf", 0.5777, 0.2219, 0.4953], ["O", 0.4878, 0.9421, 0.1649], ["Hf", 0.87, 0.0634, 0.9548], ["Hf", 0.2398, 0.6793, 0.6831], ["Hf", 0.771, 0.5396, 0.9744], ["Al", 0.3294, 0.0905, 0.4058], ["N", 0.5587, 0.5777, 0.6907], ["O", 0.794, 0.145, 0.2266], ["O", 0.6826, 0.3509, 0.6035], ["O", 0.5952, 0.8466, 0.4847], ["Al", 0.8639, 0.7944, 0.8156], ["O", 0.0395, 0.4353, 0.851], ["O", 0.9595, 0.2273, 0.3709], ["Hf", 0.728, 0.9504, 0.6129], ["Hf", 0.7594, 0.4704, 0.4722], ["O", 0.2805, 0.8155, 0.2103]]}, "structure_after_r2scan": {"lattice_angstrom": [[10.868, -0.039, -0.018], [-0.039, 11.086, 0.118], [-0.018, 0.118, 10.948]], "sites_fractional": [["Al", 0.4546, 0.9075, 0.5511], ["O", 0.8873, 0.7072, 0.3567], ["O", 0.5535, 0.9218, 0.6906], ["Hf", 0.7982, 0.2247, 0.7075], ["O", 0.3833, 0.6899, 0.3734], ["N", 0.9235, 0.4625, 0.0869], ["O", 0.8794, 0.108, 0.5662], ["Hf", 0.5315, 0.3777, 0.2607], ["O", 0.0627, 0.6233, 0.6532], ["O", 0.6539, 0.601, 0.4229], ["O", 0.0103, 0.0035, 0.3055], ["O", 0.121, 0.6191, 0.189], ["O", 0.8319, 0.8863, 0.4725], ["O", 0.8363, 0.2577, 0.0403], ["Hf", 0.5655, 0.408, 0.7525], ["Al", 0.3269, 0.9596, 0.1445], ["Hf", 0.6812, 0.8238, 0.0551], ["O", 0.5825, 0.4468, 0.9451], ["Al", 0.0829, 0.944, 0.7287], ["Hf", 0.9676, 0.7395, 0.5252], ["O", 0.9491, 0.8546, 0.6862], ["Hf", 0.2147, 0.3915, 0.8092], ["Hf", 0.399, 0.5169, 0.9682], ["O", 0.2791, 0.5862, 0.8242], ["N", 0.6862, 0.3291, 0.3664], ["O", 0.9188, 0.3512, 0.612], ["O", 0.7817, 0.0327, 0.7865], ["Hf", 0.3087, 0.1607, 0.6984], ["O", 0.4086, 0.7608, 0.623], ["O", 0.1374, 0.7622, 0.4655], ["O", 0.6482, 0.0736, 0.3986], ["O", 0.0986, 0.3097, 0.1678], ["Hf", 0.8366, 0.3282, 0.2333], ["Hf", 0.5603, 0.7474, 0.781], ["O", 0.4001, 0.3847, 0.8305], ["Hf", 0.9426, 0.6024, 0.2078], ["N", 0.6767, 0.0723, 0.0162], ["O", 0.4326, 0.2335, 0.3703], ["Hf", 0.2056, 0.4659, 0.1838], ["Al", 0.1529, 0.08, 0.9482], ["O", 0.2639, 0.9927, 0.0087], ["Al", 0.2628, 0.799, 0.3712], ["Hf", 0.6161, 0.0617, 0.2049], ["Hf", 0.9245, 0.5139, 0.7286], ["Hf", 0.3075, 0.3718, 0.4828], ["O", 0.0341, 0.1246, 0.0571], ["Hf", 0.4196, 0.6957, 0.1842], ["N", 0.1971, 0.1923, 0.4332], ["O", 0.9195, 0.2098, 0.8436], ["Hf", 0.7083, 0.7734, 0.3555], ["Hf", 0.1104, 0.1487, 0.2629], ["Hf", 0.8556, 0.0584, 0.3743], ["Hf", 0.6554, 0.2687, 0.0112], ["O", 0.1889, 0.3234, 0.6325], ["O", 0.6586, 0.6811, 0.933], ["O", 0.809, 0.679, 0.1087], ["O", 0.2299, 0.4335, 0.0005], ["O", 0.4717, 0.4492, 0.4252], ["O", 0.8901, 0.6395, 0.8579], ["O", 0.5364, 0.2272, 0.1502], ["O", 0.8486, 0.5987, 0.5776], ["O", 0.5975, 0.7236, 0.2064], ["N", 0.192, 0.2196, 0.8612], ["O", 0.1338, 0.0771, 0.6481], ["O", 0.4158, 0.0953, 0.8191], ["O", 0.6396, 0.2361, 0.8305], ["O", 0.7325, 0.7925, 0.7255], ["Hf", 0.4804, 0.6119, 0.5174], ["O", 0.3396, 0.9249, 0.4295], ["O", 0.8376, 0.874, 0.9581], ["Hf", 0.5843, 0.0439, 0.8385], ["O", 0.2015, 0.8443, 0.7291], ["O", 0.2013, 0.4389, 0.3601], ["O", 0.6866, 0.4137, 0.1402], ["O", 0.4171, 0.075, 0.5545], ["O", 0.3152, 0.536, 0.5752], ["O", 0.7764, 0.4321, 0.818], ["O", 0.5639, 0.8796, 0.9185], ["O", 0.4229, 0.6895, 0.0015], ["O", 0.438, 0.2908, 0.623], ["O", 0.2803, 0.0737, 0.2465], ["O", 0.8918, 0.4707, 0.339], ["Hf", 0.0509, 0.2147, 0.5477], ["Hf", 0.011, 0.3175, 0.993], ["O", 0.0371, 0.992, 0.8714], ["O", 0.6512, 0.1172, 0.6357], ["O", 0.7367, 0.9117, 0.2276], ["N", 0.4013, 0.503, 0.168], ["Hf", 0.5738, 0.2172, 0.4996], ["O", 0.4886, 0.9405, 0.1626], ["Hf", 0.8751, 0.0631, 0.9566], ["Hf", 0.238, 0.6812, 0.6787], ["Hf", 0.7658, 0.5394, 0.982], ["Al", 0.3308, 0.0913, 0.4054], ["N", 0.5596, 0.5804, 0.6934], ["O", 0.7927, 0.1472, 0.2269], ["O", 0.677, 0.3484, 0.6058], ["O", 0.5938, 0.8391, 0.482], ["Al", 0.8646, 0.792, 0.8221], ["O", 0.0386, 0.4326, 0.8461], ["O", 0.9591, 0.2241, 0.3708], ["Hf", 0.7362, 0.9487, 0.62], ["Hf", 0.765, 0.4644, 0.4754], ["O", 0.2779, 0.8191, 0.2101]]}, "run_times": ["r²SCAN and HSE06 on the channel's crystal in our DFT code (8 atoms): 8 s on 16 vCPUs (Intel Xeon).", "melt, quench and vibrations of the glass with PET-MAD, 6 runs (104 atoms): 1,847 to 2,560 s each on 4 vCPUs (AMD EPYC).", "r²SCAN relaxation of the glass in our DFT code, 6 runs (104 atoms): 311 to 890 s each on 16 vCPUs (Intel Xeon).", "levels of the glass in our DFT code, once with HSE06 and twice with dielectric-dependent PBE0, 6 runs (104 atoms): 558 to 690 s each on 16 vCPUs (Intel Xeon).", "melt and quench of the insulator on the channel with PET-MAD, 10 runs (278 atoms): 797 to 2,827 s each on 16 vCPUs (AMD EPYC, Intel Xeon).", "r²SCAN relaxation of the stack in our DFT code, 10 runs (374 atoms): 244 to 750 s each on 16 vCPUs (Intel Xeon)."]}